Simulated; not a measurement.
{"formula": "LaPtCuAl2", "space_group": "P4/nmm", "property": "electric field gradients and quadrupole couplings", "method": {"name": "r²SCAN", "program": "dft", "known_error": "These runs use's own PAW data, which differ from the ground state's."}, "notes": ["The gradients are for atoms at rest. Vzz is the tensor's principal value of largest size. A coupling is the size of eQVzz/h, for the isotope's tabulated quadrupole moment Q (Stone, IAEA, INDC(NDS)-0833, 2021). A site's number counts its element's sites in the structure's order.", "Spin–orbit coupling is left out, which can move the gradients at and beside Pt. In our tests it moved some heavy elements' by next to nothing, and Bi's in Bi₂Se₃ by over half.", "We haven't compared a gradient at Pt with measurement, so the known error doesn't cover it."], "caution": "Some of these results are doubtful; see the notes after them.", "structure": {"origin_choice": 2, "cell": {"a": 4.365, "c": 10.077}, "sites": [["La", "2c", 0.25, 0.25, 0.2435], ["Pt", "2c", 0.25, 0.25, 0.6317], ["Cu", "2a", 0.75, 0.25, 0], ["Al", "2b", 0.75, 0.25, 0.5], ["Al", "2c", 0.25, 0.25, 0.8806]], "relaxed_in": "r²SCAN", "starting_structure": "a calculated one from the Open Quantum Materials Database"}, "values": {"sites": {"La": {"Vzz_1e21_V_per_m2": 9.48, "asymmetry": 0.0, "isotope": "139La", "quadrupole_coupling_size_MHz": 47.2, "highest_NQR_line_MHz": 10.1}, "Pt": {"Vzz_1e21_V_per_m2": 1.95, "asymmetry": 0.0, "Vzz_axis": "along c (towards a neighbouring Al)"}, "Cu": {"Vzz_1e21_V_per_m2": 1.23, "asymmetry": 0.0, "isotope": "63Cu", "quadrupole_coupling_size_MHz": 6.52, "highest_NQR_line_MHz": 3.26}, "Al1": {"Vzz_1e21_V_per_m2": 0.0}, "Al2": {"Vzz_1e21_V_per_m2": -0.41, "asymmetry": 0.0, "isotope": "27Al", "quadrupole_coupling_size_MHz": 1.47, "highest_NQR_line_MHz": 0.441}}}, "ground_state": {"method": "r²SCAN", "program": "dft", "energy_above_hull_meV_per_atom": 22, "magnetic_order": "none"}, "notes_on_the_results": {"notes": ["At Pt, a coarser mesh of k-points changes the gradient by 5%.", "By Löwdin's projections in the DFT code, Pt's d orbitals hold 9.03 electrons, and dxy + dx²−y² − (dxz + dyz)/2 − dz² is 0.00, with z along the axis of Vzz. These counts move charge from anions to cations, so they compare only between sites with like neighbours, and to about 0.03 electron. A positive imbalance makes Vzz more positive, but uneven p orbitals, which aren't counted, often outweigh it.", "At Al1, Vzz is under 0.005 in size, and is counted as zero.", "The gradient at Pt is what is left of large parts that cancel.", "At La, Cu and Al2, a coarser mesh of k-points may change the gradient by up to a quarter, or by 0.04 × 10²¹ V/m² where it is small."]}, "run_times": {"this_property": ["r²SCAN single point with electric field gradients (10 atoms, 2,028 k-points): 2.1 min on 4 vCPUs (Intel Xeon).", "r²SCAN single point with electric field gradients on a coarser k-mesh as a check (10 atoms, 968 k-points): 81 s on 4 vCPUs (Intel Xeon).", "r²SCAN single point (10 atoms, 486 k-points): 23 s on 4 vCPUs (AMD EPYC).", "Together these used 16 vCPU-minutes."]}}